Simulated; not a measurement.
{"formula": "Rb2Se2", "space_group": "P-62m", "property": "point defect", "of": {"defect": "Rb vacancy", "site": ["Rb", "3g", 0.6479, 0, 0.5]}, "method": {"name": "HSE06 supercell at one k-point, with the atoms held where r²SCAN+rVV10 left them after a search in PBEsol, and corrected for its size", "program": "VASP 6.6.1, with our DFT code for the band gap and the permittivities, and pydefect 0.10.1 for the correction", "known_error": "This sort of defect wasn't checked systematically, but donors' levels deeper than 0.1 eV were 0.3 eV from measured ones on average, and anion vacancies' 0.5 eV; it binds localised holes less deeply than our study in r²SCAN, by up to 2 eV in the widest gaps."}, "notes": ["Charges from +3 to −1 were calculated, in a supercell of 48 atoms whose images lie 11.1 Å apart. There, at one mean-value k-point, away from Γ, VASP relaxed 13 defect structures with PBEsol, and then, with r²SCAN+rVV10, the best at each charge that the defect held. A relaxation stops, often at its first step in the second functional, once it is predicted to gain under 4 meV more in the first or 8 meV in the second, and that gain is counted. One that runs out of steps may have up to 50 meV left. The size correction (after Kumagai and Oba) uses a static permittivity of 4.7 to 6.8 by axis. Of two sites it is on the one that is lowest at a charge of +1, by 0.08 eV in PBEsol. Its other charges were started only there, and on another site its levels may differ.", "The remaining notes are on the crystal's structure and ground state.", "A real form can lie above another if it is made at high pressure or temperature. DFT can also misrank two forms, as r²SCAN puts rutile above anatase, and hcp Co above bcc.", "The gap in r²SCAN+rVV10 is typically 20 to 30% too narrow, by our tests."], "caution": "Some of these results are doubtful; see the notes after them.", "values": {"stable_charges": null, "transition_levels": null}, "structure": {"cell": {"a": 9.272, "c": 6.145}, "sites": [["Rb", "3f", 0.3134, 0, 0], ["Rb", "3g", 0.6479, 0, 0.5], ["Se", "2e", 0, 0, 0.3045], ["Se", "4h", "1/3", "2/3", 0.1969]], "relaxed_in": "r²SCAN+rVV10", "starting_structure": "a calculated one from the Materials Project"}, "ground_state": {"method": "r²SCAN+rVV10", "program": "our DFT code", "energy_above_hull_meV_per_atom": 14, "magnetic_order": "none"}, "notes_on_the_results": {"notes": ["VASP then ran HSE06 on three of the defect's structures and on the perfect cell, with the atoms held. Those are the states that were stable in r²SCAN or might become so, and the hybrid hasn't tested any other charge. The valence-band top is the perfect cell's highest level, moved by r²SCAN's step from its k-point to the true top, and the gap of 1.9 eV is HSE06's by our DFT code.", "Its levels in HSE06 aren't settled, since not every run finished soundly.", "Counting from the valence-band top, the study from r²SCAN+rVV10's energies, in the same gap, has (0/−1) at 1.19 eV. That study's energy at a charge of 0 isn't plain r²SCAN's, whose self-interaction tends to spread a carrier. The trapped hole's energy is taken from its orbital, as calculated in the same structure without that carrier.", "These further numbers aren't settled. By HSE06's own states, at 0 and −1, (0/−1) lies 0.51 eV above the valence-band top.", "The remaining notes are on the crystal's structure and ground state.", "The crystal lies 14 meV per atom above another structure of this formula, one built by analogy with a form of RbTe, in space group Pbam."]}, "run_times": {"this_property": ["Our DFT code, r²SCAN single point, 2 runs (12 atoms): 17 s (36 k-points) and 27 s (96 k-points) on 4 vCPUs (AMD EPYC).", "Our DFT code, r²SCAN single point with band energies (12 atoms, 36 k-points, bands at 44 k-points): 20 s on 16 vCPUs (AMD EPYC).", "Our DFT code, r²SCAN single point with band energies, 2 runs (12 atoms, 36 k-points): 22 s (bands at 6 k-points) and 25 s (bands at 12 k-points) on 4 vCPUs (AMD EPYC).", "Our DFT code, HSE06 single point with band energies (12 atoms, 45 k-points, bands at 1 k-point): 81 s on 16 vCPUs (AMD EPYC).", "Our DFT code, r²SCAN single point with band energies (12 atoms, 80 k-points, bands at 4 k-points): 17 s on 4 vCPUs (AMD EPYC).", "Our DFT code, r²SCAN DFPT Γ-point phonons, permittivity and Born charges with their ground state (12 atoms, 45 k-points, further k-points of its own for the field's response): 79 s on 16 vCPUs (AMD EPYC).", "pydefect, finite-size charge corrections, 34 runs: 2 to 5 s each on 4 vCPUs, summing to 98 s.", "Its runs, timed or not, include those on the perfect crystal, and the semilocal search for the defect's structures."]}}